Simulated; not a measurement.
{"formula": "CdZnS2", "space_group": "Pna2_1", "property": "lattice thermal conductivity", "of": {"temperature_K": 300}, "method": {"name": "the phonons' Boltzmann equation with three-phonon, four-phonon and isotope scattering, and wave-like tunnelling between branches, on forces from r²SCAN", "program": "The DFT code, phono3py 4.13 and FourPhonon 1.3, with our own scripts for the force constants", "known_error": "In our test of r²SCAN near 300 K on 44 crystals that are bonded in three dimensions, it lay typically 13% above single crystals' measured values and 50% above polycrystals', and one in ten was off by a factor of 2."}, "notes": ["Cd and Zn are ordered here on sites with like surroundings, over which a real sample may mix them at random. The conductivity is the ordered model's. Scattering by disorder is left out, so the disordered alloy's may be several times lower, above all where it mixes unlike masses.", "The conductivity is a mean over directions, for the perfect lattice as it is at 0 K, whether or not that survives to this temperature.", "The force constants were fitted to the forces in 86 randomly displaced supercells, with Born charges found by perturbation theory with r²SCAN.", "The strongest bonds set the cubic forces' share, which says little of a loosely held atom.", "The carriers' medians are weighted by the heat that each mode carries, and that of the free path needn't be the product of the other two. These medians follow whichever modes still carry the heat, so more scattering can raise them.", "Branches are counted from the lowest at each wavevector.", "The phonons' mesh has 441 wavevectors, and a listed mode's share of the heat is that of all its equivalent wavevectors together. The modes nearest Γ also stand for the longer waves that the mesh misses, so their shares, and those of the lowest frequencies, depend on the mesh. The four-phonon rates are sampled at random, so the lifetime and share of a mode that is scattered mostly that way can be far off.", "Tunnelling between branches is in the conductivity, and is left out of the shares of the heat and of the medians.", "The grains' walls are taken to scatter every phonon. The values by axis within one grain include tunnelling.", "An element's sites are numbered in the order in which the structure lists them.", "Wavevectors q are in the reciprocal axes of the conventional cell.", "The remaining notes are on the crystal's structure and ground state.", "The gap in r²SCAN is typically 20 to 30% too narrow, by our tests."], "values": {"conductivity_W_per_m_K": 9.4, "conductivity_by_axis_W_per_m_K": {"a": 8.7, "b": 9.7, "c": 9.7}, "isotopically_pure_conductivity_W_per_m_K": 9.7, "conductivity_in_100_nm_grains_W_per_m_K": 3.7, "conductivity_by_axis_within_one_100_nm_grain_W_per_m_K": {"a": 3.5, "b": 3.9, "c": 3.8}, "frequency_below_which_heat_is_carried_in_100_nm_grains_cm-1": {"50%": 49, "90%": 123}, "percent_of_heat_by_the_lowest_three_branches_in_100_nm_grains": 55, "lattice_thermal_diffusivity_mm2_per_s": 5.5, "isochoric_heat_capacity_MJ_per_m3_K": 1.7, "heat_carriers": {"median_free_path_nm": 220, "median_speed_km_per_s": 2.1, "median_lifetime_ps": 88, "percent_of_heat_capacity_that_carries_half_the_heat": 0.52}, "frequency_below_which_heat_is_carried_cm-1": {"50%": 38, "90%": 77}, "percent_of_heat_by_frequency_cm-1": {"0 to 40": 57, "40 to 60": 27, "60 to 80": 7, "80 to 100": 1, "100 to 120": 3, "over 120": 5}, "percent_of_heat_by_branch": {"1": 27, "2": 26, "3": 25, "4": 2, "5": 2, "6": 2, "7 to 48": 16}, "modes_that_carry_the_most_heat": [{"branch": 3, "at": "q = (0, 1/7, 1/9)", "equivalent_wavevectors": 4, "frequency_cm-1": 38, "speed_km_per_s": 4.5, "lifetime_ps": 130, "percent_of_heat": 4.4}, {"branch": 3, "at": "q = (0, 1/7, 0)", "equivalent_wavevectors": 2, "frequency_cm-1": 28, "speed_km_per_s": 4.6, "lifetime_ps": 180, "percent_of_heat": 3.9}, {"branch": 3, "at": "q = (1/7, 0, 1/9)", "equivalent_wavevectors": 4, "frequency_cm-1": 41, "speed_km_per_s": 4.3, "lifetime_ps": 88, "percent_of_heat": 3.1}, {"branch": 3, "at": "q = (1/7, 1/7, 0)", "equivalent_wavevectors": 4, "frequency_cm-1": 42, "speed_km_per_s": 4.2, "lifetime_ps": 89, "percent_of_heat": 3.0}, {"branch": 3, "at": "q = (1/7, 1/7, 1/9)", "equivalent_wavevectors": 8, "frequency_cm-1": 49, "speed_km_per_s": 3.9, "lifetime_ps": 57, "percent_of_heat": 2.9}, {"branch": 3, "at": "q = (1/7, 0, 0)", "equivalent_wavevectors": 2, "frequency_cm-1": 32, "speed_km_per_s": 4.5, "lifetime_ps": 120, "percent_of_heat": 2.8}, {"branch": 3, "at": "q = (0, 0, 1/9)", "equivalent_wavevectors": 2, "frequency_cm-1": 31, "speed_km_per_s": 5.2, "lifetime_ps": 110, "percent_of_heat": 2.8}, {"branch": 2, "at": "q = (1/7, 1/7, 1/9)", "equivalent_wavevectors": 8, "frequency_cm-1": 25, "speed_km_per_s": 2.4, "lifetime_ps": 130, "percent_of_heat": 2.5}], "heat_capacity_weighted_anharmonic_linewidth_percent_of_frequency": 1.1, "cubic_forces_at_classical_thermal_displacements_percent_of_harmonic": 22, "four_phonon_percent_of_heat_carrying_phonons_scattering": 19, "tunnelling_percent_of_conductivity": 1}, "structure": {"cell": {"a": 6.866, "b": 7.988, "c": 6.5}, "sites": [["Cd", "4a", 0.0876, 0.1235, 0], ["Zn", "4a", 0.0781, 0.6261, -0.0003], ["S", "4a", 0.0678, 0.6115, 0.6402], ["S", "4a", 0.097, 0.1386, 0.6083]], "relaxed_in": "r²SCAN", "starting_structure": "a calculated one from the Alexandria database"}, "ground_state": {"method": "r²SCAN", "program": "dft", "energy_above_hull_meV_per_atom": 6, "magnetic_order": "none"}, "notes_on_the_results": {"notes": ["The conductivity would be 26% higher without four-phonon scattering, and unchanged in the relaxation-time approximation.", "Our own correction for the longest sound waves, which phono3py's mesh samples poorly, gives 16% of the conductivity.", "By the fitted force constants, the lowest optical mode at Γ is 51 cm⁻¹, moving the atoms mostly along a, with 74% of its kinetic energy on Cd and 17% on S (12% on S1); and the lowest mode of the waves that double the cell, at q = (1/2, 0, 0), is 41 cm⁻¹, moving the atoms mostly along b, with 62% of its kinetic energy on Cd, 20% on S (11% on S2) and 17% on Zn. A mode can be low because its atoms are heavy, so these shares needn't show which atom is held most loosely.", "A separate calculation of its harmonic spectrum, by frozen waves, found no imaginary mode at its own wavevectors."]}, "run_times": {"this_property": ["Drawing of randomly displaced supercells: 2 s on 4 vCPUs (AMD EPYC).", "r²SCAN single point, 90 runs: from 9 s (64 atoms, 4 k-points) to 38 s (80 atoms, 12 k-points) on 16 vCPUs (AMD EPYC), summing to 25 min.", "r²SCAN DFPT permittivity and Born charges with their ground state (16 atoms, 48 k-points, 150-point k-mesh for the density and further k-points of its own for the field's response): 89 s on 16 vCPUs (AMD EPYC).", "phono3py and FourPhonon, phonon Boltzmann transport with three-phonon scattering and randomly sampled four-phonon processes, after a fit of force constants to given forces (16 atoms, 441 three-phonon q-points): 5.0 min on 16 vCPUs (AMD EPYC).", "Together these used 8.5 vCPU-hours."]}}